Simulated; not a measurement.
{"material": "Pmn2₁ WTe₂(001) on Pmmn TaNi₃(010)", "family": "joints between two conductors", "design": {"substrate": "TaNi3", "film": "WTe2", "fit": 1}, "method": "One abrupt interface between two stoichiometric slabs in vacuum, at 0 K, with the film strained to the substrate. Indices are on the axes of each space group's standard setting. Each crystal was relaxed beforehand in r²SCAN+rVV10 in VASP. The learned potential PET-MAD ranked its faces and endings, and with D3 chose the arrangement, and but for magnetic metals and some other magnets set the film's thinning and inner displacements and each slab's far face, which DFT holds as they are. r²SCAN+rVV10 in our DFT code (PAW, 480 eV, dipole correction) relaxed up to 6 Å on each side of the interface, and the same atoms of each slab alone, for up to three pairs of endings. The values are those of the pair with the highest work of separation less the cost of its two cuts, which is the potential's less what the bare slabs gain in DFT.", "check_against_measurements": {"summary": "The works were compared with published values for 30 pairs. The 6 pairs of solid elements, whose values rest on estimated surface energies, were 0.27 J/m² off (root mean square), but the 24 of a metal on a carbide, nitride or boride, mostly measured as liquid drops and then raised by 28% (the median by which the solid metals' calculated surface energies exceed their liquids' measured surface tensions), were 1.3 J/m² too high on average, and their differences hardly beat predicting none (1.15 against 1.26 J/m²). The work functions of 41 faces, nearly all of elements, were 0.31 eV off, and 0.11 eV too low on average. Works between other compounds, and the distance, are unchecked. About a fifth of the library was added after this comparison: most of its magnets, ordered alloys and semimetals, every crystal of over 24 atoms, and those with Pr, Nd or a noble gas.", "properties": {"work of separation": {"bar": "missed, with an error in a change of 1.18 J/m², against a bar of 0.45 and 1.44 for predicting no change", "least_change_taken_as_resolved": "1.45 J/m²"}, "contact potential": {"bar": "missed, with an error in a change of 0.41 eV, against a bar of 0.30 and 0.82 for predicting no change", "least_change_taken_as_resolved": "0.45 eV"}}}, "warnings": ["Nothing tests whether the two crystals would react, or whether this interface could be grown. Other faces, endings or oxygen contents can give very different values."], "caution": "Some of these results are doubtful; see the notes after them.", "substrate": {"formula": "TaNi3", "space_group": "Pmmn", "lattice_lengths_A": [4.198, 5.043, 4.493], "face": "(010)", "cells_in_the_ending": 1, "outer_planes_before_relaxing": "Ni₂, TaNi at 1.3 Å, Ni₂ at 2.5 Å", "bare_work_function_eV": 4.77}, "film": {"formula": "WTe2", "space_group": "Pmn2_1", "lattice_lengths_A": [3.497, 6.279, 14.387], "face": "(001)", "cells_in_the_ending": 1, "outer_planes_before_relaxing": "Te, Te at 0.6 Å, W₂ at 2.1 Å", "note": "The lattice lengths are the unstrained crystal's, and the bare levels the strained film's.", "bare_work_function_eV": 4.62}, "fit": "5 cells of WTe₂(001) on 6 of TaNi₃(010), with [2-10] along [20-1], in 113.2 Å² and 180 atoms; the film is strained by +3.7% and −0.6% in the plane and −1.1% along its normal", "values": {"work_of_separation_J_per_m2": 1.79, "shortest_distance_across_A": 2.44, "contact_potential_eV": -0.15}, "standard_errors": {}, "definitions": {"work_of_separation_J_per_m2": "The energy to part the interface into two relaxed slabs, with the film still strained.", "shortest_distance_across_A": "The shortest distance between an atom of the substrate and one of the film.", "contact_potential_eV": "The film's work function less the substrate's, on the bare faces that join."}, "search": ["the learned potential PET-MAD, with D3's dispersion, relaxed 48 placings of 3 pairs of endings, and has a work of separation of 1.91 J/m² for this one", "TaNi₃ ends, before relaxing and in one cell of its face, in Ni₂, TaNi at 1.3 Å, Ni₂ at 2.5 Å", "WTe₂ ends, before relaxing and in one cell of its face, in Te, Te at 0.6 Å, W₂ at 2.1 Å"], "other_endings": ["in the same DFT with TaNi₃ ending in Ni, TaNi at 1.3 Å, Ni₂ at 2.5 Å, which ranks 0.27 J/m² behind: contact potential +0.19 eV and work of separation 1.76 J/m² (its joined cell's furthest atom, of Te, moved 0.56 Å)", "in the same DFT with TaNi₃ ending in TaNi, Ni₂ at 1.3 Å, TaNi at 2.5 Å, which ranks 0.27 J/m² behind: contact potential +0.74 eV and work of separation 1.51 J/m² (its joined cell's furthest atom, of Te, moved 0.46 Å)"], "bonding": "shortest distance across 2.44 Å (Te–Ni, the film's atom first); contacts within 1.17 times their covalent radii and 0.7 Å of both atoms' shortest: Te–Ni 23.0 per nm² at 2.44–2.92 Å, Te–Ta 2.7 per nm² at 2.85–3.16 Å", "structure": {"cell_A": [[8.397, 4.493, 0.0], [-8.397, 8.986, 0.0], [0.0, 0.0, 38.4]], "symbols": "Ta Ni Ni Ni Ta Ni Ni Ni Ta Ni Ni Ni Ta Ni Ni Ni Ta Ni Ni Ni Ta Ni Ni Ni Ta Ni Ni Ni Ta Ni Ni Ni Ta Ni Ni Ni Ta Ni Ni Ni Ta Ni Ni Ni Ta Ni Ni Ni Ta Ni Ni Ni Ta Ni Ni Ni Ta Ni Ni Ni Ta Ni Ni Ni Ta Ni Ni Ni Ta Ni Ni Ni Ta Ni Ni Ni Ta Ni Ni Ni Ta Ni Ni Ni Ta Ni Ni Ni Ta Ni Ni Ni Ta Ni Ni Ni Ta Ni Ni Ni Ta Ni Ni Ni Ta Ni Ni Ni Ta Ni Ni Ni Ta Ni Ni Ni Ta Ni Ni Ni Te Te W W Te Te Te Te W W Te Te Te Te W W Te Te Te Te W W Te Te Te Te W W Te Te Te Te W W Te Te Te Te W W Te Te Te Te W W Te Te Te Te W W Te Te Te Te W W Te Te", "substrate_atoms": 120, "positions_from_the_learned_potential_A": [[-2.1, 8.34, 7.3], [-4.2, 5.26, 7.19], [-2.1, 6.04, 8.37], [-4.2, 7.43, 8.38], [-4.2, 5.17, 9.64], [-2.1, 8.18, 9.67], [-4.2, 7.45, 10.93], [-2.1, 6.03, 10.94], [-2.1, 8.31, 12.19], [-4.2, 5.31, 12.19], [-2.1, 6.03, 13.45], [-4.2, 7.44, 13.47], [-4.19, 5.18, 14.76], [-2.1, 8.16, 14.72], [-4.19, 7.44, 16.02], [-2.1, 6.02, 16.0], [-2.12, 8.29, 17.22], [-4.19, 5.3, 17.36], [-2.05, 6.15, 18.47], [-4.22, 7.51, 18.67], [6.3, 3.85, 7.3], [-4.2, 9.75, 7.19], [-2.1, 10.54, 8.37], [4.2, 2.94, 8.38], [-4.2, 9.67, 9.64], [6.29, 3.68, 9.67], [4.2, 2.96, 10.93], [-2.1, 10.53, 10.94], [6.3, 3.82, 12.19], [-4.2, 9.8, 12.19], [-2.1, 10.52, 13.44], [4.2, 2.96, 13.43], [-4.19, 9.65, 14.73], [6.31, 3.68, 14.69], [4.2, 2.95, 15.88], [-2.09, 10.51, 15.93], [6.3, 3.84, 17.15], [-4.16, 9.77, 17.28], [-2.04, 10.64, 18.33], [4.19, 2.98, 18.24], [2.1, 3.85, 7.3], [-0.0, 0.77, 7.19], [2.1, 1.55, 8.37], [-0.0, 2.94, 8.38], [-0.0, 0.68, 9.64], [2.1, 3.68, 9.67], [-0.0, 2.96, 10.93], [2.1, 1.54, 10.94], [2.1, 3.82, 12.19], [0.0, 0.81, 12.19], [2.1, 1.53, 13.44], [-0.0, 2.96, 13.45], [0.0, 0.68, 14.73], [2.09, 3.68, 14.67], [-0.02, 2.97, 15.95], [2.11, 1.54, 15.94], [2.08, 3.81, 17.12], [-0.01, 0.87, 17.24], [2.1, 1.47, 18.4], [-0.04, 2.97, 18.43], [2.1, 8.34, 7.3], [-0.0, 5.26, 7.19], [2.1, 6.04, 8.37], [-0.0, 7.43, 8.38], [-0.0, 5.17, 9.64], [2.1, 8.18, 9.67], [-0.0, 7.45, 10.93], [2.1, 6.03, 10.94], [2.1, 8.31, 12.19], [-0.0, 5.31, 12.19], [2.1, 6.03, 13.44], [-0.0, 7.45, 13.45], [-0.0, 5.19, 14.74], [2.1, 8.17, 14.71], [-0.01, 7.46, 15.95], [2.11, 6.03, 15.97], [2.11, 8.27, 17.18], [0.0, 5.31, 17.28], [2.09, 6.04, 18.48], [0.06, 7.5, 18.38], [-6.3, 8.34, 7.3], [-0.0, 9.75, 7.19], [2.1, 10.54, 8.37], [-0.0, 11.92, 8.38], [-0.0, 9.67, 9.64], [-6.3, 8.18, 9.67], [-0.0, 11.95, 10.93], [2.1, 10.53, 10.94], [-6.3, 8.31, 12.19], [0.0, 9.8, 12.19], [2.1, 10.52, 13.43], [0.01, 11.94, 13.47], [0.0, 9.67, 14.73], [-6.29, 8.17, 14.71], [0.02, 11.96, 16.01], [2.1, 10.5, 15.93], [-6.26, 8.33, 17.19], [-0.01, 9.78, 17.27], [2.02, 10.65, 18.33], [0.02, 12.37, 18.58], [-2.1, 3.85, 7.3], [4.2, 5.26, 7.19], [6.3, 6.04, 8.37], [4.2, 7.43, 8.38], [4.19, 5.17, 9.64], [-2.1, 3.68, 9.67], [4.2, 7.45, 10.93], [6.3, 6.03, 10.94], [-2.1, 3.82, 12.19], [4.2, 5.31, 12.19], [6.3, 6.04, 13.45], [4.2, 7.46, 13.46], [4.2, 5.18, 14.73], [-2.1, 3.69, 14.72], [4.21, 7.46, 15.97], [6.29, 6.05, 15.98], [-2.1, 3.81, 17.23], [4.19, 5.31, 17.28], [6.29, 5.94, 18.49], [4.17, 7.41, 18.46], [6.23, 6.15, 31.21], [3.72, 3.48, 30.62], [4.38, 5.95, 29.26], [-1.73, 3.26, 29.07], [5.65, 3.94, 27.73], [4.81, 7.56, 27.11], [3.79, 3.84, 24.08], [6.36, 6.54, 23.48], [5.76, 4.02, 22.23], [3.07, 2.21, 22.04], [4.39, 6.04, 20.69], [-3.22, 11.28, 20.38], [2.87, 7.05, 31.21], [0.36, 4.37, 30.62], [1.02, 6.85, 29.26], [3.3, 8.65, 29.07], [2.29, 4.84, 27.73], [1.45, 8.46, 27.11], [0.42, 4.6, 24.19], [2.91, 7.4, 23.59], [2.18, 4.97, 22.19], [0.18, 3.01, 22.0], [1.01, 6.95, 20.64], [1.96, 3.5, 19.94], [1.19, 0.76, 31.21], [-1.32, 11.56, 30.62], [7.74, 5.05, 29.26], [1.62, 2.36, 29.07], [0.61, 12.03, 27.73], [-0.23, 2.17, 27.11], [-1.21, 11.84, 24.15], [1.2, 0.99, 23.56], [0.55, 12.02, 22.08], [-1.47, 10.12, 22.07], [7.7, 5.07, 20.53], [0.08, 10.26, 19.9], [-3.85, 8.85, 31.21], [2.04, 10.66, 30.62], [-5.7, 8.65, 29.26], [-3.41, 10.44, 29.07], [-4.43, 6.64, 27.73], [-5.27, 10.26, 27.11], [2.1, 11.02, 24.06], [-3.81, 9.22, 23.41], [-4.51, 6.68, 22.07], [1.65, 9.36, 21.96], [-5.79, 8.72, 20.4], [3.51, 9.48, 19.93], [-0.49, 7.95, 31.21], [-3.0, 5.27, 30.62], [-2.34, 7.75, 29.26], [-0.06, 9.55, 29.07], [-1.07, 5.74, 27.73], [-1.91, 9.36, 27.11], [-2.92, 5.69, 24.05], [-0.34, 8.18, 23.61], [-0.93, 5.74, 22.19], [-3.51, 4.01, 22.03], [-2.34, 7.67, 20.61], [-1.53, 4.14, 20.14]], "relaxed_positions_A": [[-2.1, 8.34, 7.3], [-4.2, 5.26, 7.19], [-2.1, 6.04, 8.37], [-4.2, 7.43, 8.38], [-4.2, 5.17, 9.64], [-2.1, 8.18, 9.67], [-4.2, 7.45, 10.93], [-2.1, 6.03, 10.94], [-2.1, 8.31, 12.19], [-4.2, 5.31, 12.19], [-2.1, 6.03, 13.46], [-4.2, 7.44, 13.47], [-4.2, 5.18, 14.76], [-2.1, 8.17, 14.72], [-4.18, 7.44, 16.03], [-2.1, 6.03, 15.97], [-2.1, 8.31, 17.2], [-4.23, 5.31, 17.34], [-2.08, 6.16, 18.44], [-4.2, 7.51, 18.72], [6.3, 3.85, 7.3], [-4.2, 9.75, 7.19], [-2.1, 10.54, 8.37], [4.2, 2.94, 8.38], [-4.2, 9.67, 9.64], [6.29, 3.68, 9.67], [4.2, 2.96, 10.93], [-2.1, 10.53, 10.94], [6.3, 3.82, 12.19], [-4.2, 9.8, 12.19], [-2.1, 10.52, 13.44], [4.2, 2.96, 13.44], [-4.19, 9.65, 14.75], [6.3, 3.69, 14.7], [4.2, 2.94, 15.9], [-2.09, 10.53, 15.94], [6.31, 3.86, 17.19], [-4.15, 9.77, 17.3], [-2.03, 10.66, 18.36], [4.18, 3.0, 18.29], [2.1, 3.85, 7.3], [-0.0, 0.77, 7.19], [2.1, 1.55, 8.37], [-0.0, 2.94, 8.38], [-0.0, 0.68, 9.64], [2.1, 3.68, 9.67], [-0.0, 2.96, 10.93], [2.1, 1.54, 10.94], [2.1, 3.82, 12.19], [0.0, 0.81, 12.19], [2.1, 1.53, 13.45], [-0.0, 2.96, 13.45], [-0.01, 0.69, 14.75], [2.09, 3.68, 14.67], [-0.02, 2.97, 15.96], [2.11, 1.54, 15.94], [2.09, 3.83, 17.11], [-0.03, 0.88, 17.27], [2.08, 1.51, 18.38], [-0.02, 2.99, 18.45], [2.1, 8.34, 7.3], [-0.0, 5.26, 7.19], [2.1, 6.04, 8.37], [-0.0, 7.43, 8.38], [-0.0, 5.17, 9.64], [2.1, 8.18, 9.67], [-0.0, 7.45, 10.93], [2.1, 6.03, 10.94], [2.1, 8.31, 12.19], [0.0, 5.31, 12.19], [2.1, 6.03, 13.45], [-0.0, 7.45, 13.46], [-0.01, 5.18, 14.75], [2.09, 8.18, 14.71], [-0.01, 7.46, 15.96], [2.1, 6.05, 15.96], [2.08, 8.28, 17.2], [-0.0, 5.34, 17.28], [2.06, 6.03, 18.52], [0.03, 7.53, 18.43], [-6.3, 8.34, 7.3], [-0.0, 9.75, 7.19], [2.1, 10.54, 8.37], [-0.0, 11.92, 8.38], [-0.0, 9.67, 9.64], [-6.3, 8.18, 9.67], [-0.0, 11.95, 10.93], [2.1, 10.53, 10.94], [-6.3, 8.31, 12.19], [0.0, 9.8, 12.19], [2.1, 10.52, 13.44], [0.0, 11.94, 13.47], [-0.0, 9.68, 14.75], [-6.3, 8.18, 14.71], [0.0, 11.98, 16.01], [2.1, 10.53, 15.93], [-6.26, 8.34, 17.2], [-0.01, 9.85, 17.29], [2.04, 10.64, 18.34], [0.04, 12.38, 18.66], [-2.1, 3.85, 7.3], [4.2, 5.26, 7.19], [6.3, 6.04, 8.37], [4.2, 7.43, 8.38], [4.19, 5.17, 9.64], [-2.1, 3.68, 9.67], [4.2, 7.45, 10.93], [6.3, 6.03, 10.94], [-2.1, 3.82, 12.19], [4.2, 5.31, 12.19], [6.29, 6.03, 13.46], [4.2, 7.45, 13.46], [4.2, 5.18, 14.75], [-2.1, 3.7, 14.71], [4.19, 7.47, 15.96], [6.28, 6.06, 15.99], [-2.11, 3.84, 17.21], [4.19, 5.34, 17.3], [6.29, 5.99, 18.54], [4.14, 7.43, 18.44], [6.22, 6.07, 31.22], [3.7, 3.4, 30.63], [4.36, 5.87, 29.26], [-1.75, 3.18, 29.08], [5.63, 3.86, 27.73], [4.8, 7.48, 27.12], [3.78, 3.75, 24.17], [6.36, 6.5, 23.49], [5.72, 3.95, 22.32], [3.08, 2.2, 22.05], [4.41, 6.07, 20.64], [-3.22, 11.26, 20.41], [2.86, 6.97, 31.22], [0.35, 4.3, 30.63], [1.01, 6.77, 29.26], [3.29, 8.57, 29.08], [2.27, 4.76, 27.73], [1.44, 8.38, 27.12], [0.44, 4.6, 24.16], [2.94, 7.34, 23.6], [2.28, 4.88, 22.21], [0.15, 3.01, 21.98], [1.01, 6.92, 20.71], [1.98, 3.48, 19.94], [1.18, 0.68, 31.22], [-1.33, 11.48, 30.63], [7.72, 4.97, 29.26], [1.61, 2.28, 29.08], [0.6, 11.95, 27.73], [-0.24, 2.09, 27.12], [-1.2, 11.79, 24.21], [1.2, 0.97, 23.54], [0.51, 11.98, 22.11], [-1.45, 10.13, 22.09], [7.65, 5.03, 20.59], [0.11, 10.24, 19.94], [-3.86, 8.77, 31.22], [2.03, 10.58, 30.63], [-5.71, 8.57, 29.26], [-3.43, 10.37, 29.08], [-4.44, 6.56, 27.73], [-5.28, 10.18, 27.12], [2.15, 11.04, 24.06], [-3.79, 9.17, 23.39], [-4.4, 6.62, 22.1], [1.72, 9.33, 22.0], [-5.83, 8.72, 20.31], [3.51, 9.45, 19.96], [-0.5, 7.87, 31.22], [-3.01, 5.19, 30.63], [-2.35, 7.67, 29.26], [-0.07, 9.47, 29.08], [-1.08, 5.66, 27.73], [-1.92, 9.28, 27.12], [-2.94, 5.62, 24.13], [-0.37, 8.16, 23.6], [-1.02, 5.7, 22.22], [-3.48, 3.98, 22.05], [-2.31, 7.7, 20.54], [-1.55, 4.16, 20.11]], "largest_force_eV_per_A": 0.071}, "notes_on_the_results": {"warnings": ["WTe₂ has few states at its Fermi level, which its faces, strain or doping can therefore move, and it's calculated without spin–orbit coupling."]}, "run_times": ["structure search with the learned potential PET-MAD and D3 (180 atoms): 326 s on 16 vCPUs (AMD EPYC).", "r²SCAN+rVV10 relaxation of a slab in our DFT code, 7 runs (60 to 180 atoms): 137 to 2,454 s each on 16 vCPUs (AMD EPYC, Intel Xeon).", "r²SCAN+rVV10 single point of a slab in our DFT code, 6 runs (120 to 180 atoms): 158 to 758 s each on 60 vCPUs (AMD EPYC).", "r²SCAN+rVV10 single point of a slab in our DFT code (60 atoms): 177 s on 16 vCPUs (Intel Xeon)."]}